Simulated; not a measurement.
{"formula": "TlCl", "space_group": "Pm-3m", "property": "the elastic constants, and the bulk, shear and Young's moduli", "method": {"name": "small strains, starting from the crystal as relaxed in optB86b-vdW", "program": "VASP 6.6.1", "run_in": "optB86b-vdW", "as_run": ["VASP strained the relaxed crystal, in optB86b-vdW."], "in_general": "The cell is strained slightly along each independent direction, its atoms are relaxed, and the elastic constants are read from the stresses, in the ground state's own method and magnetic order. The moduli are Hill's means for a dense polycrystal at 0 K. They say how a perfect crystal gives at first, and nothing of when it yields or breaks. Our DFT code, VASP or ABINIT gives the forces and stresses, and our own scripts fit the constants to them. Outside our DFT code they also relax the atoms, and they correct VASP's stress for its cutoff."}, "notes": ["VASP strained the relaxed crystal, in optB86b-vdW."], "values": {"bulk_modulus_in_GPa": 28, "shear_modulus_in_GPa": 12, "Young's_modulus_in_GPa": 32}, "structure": {"cell": {"a": 3.814}, "sites": [["Tl", "1a", 0, 0, 0], ["Cl", "1b", 0.5, 0.5, 0.5]], "relaxed_in": "optB86b-vdW", "starting_structure": "a measured one from the Crystallography Open Database"}, "notes_on_the_results": {"notes": ["Elastic constants in GPa (atoms relaxed under strains of about 1%): C₁₁ = 47.1, C₁₂ = 19.1, C₄₄ = 10.9.", "A polycrystal, by Hill's mean: bulk modulus 28.5 GPa, shear modulus 12.0 GPa, Young's modulus 31.6 GPa, Poisson's ratio 0.31."]}, "run_times": {"this_calculation": ["The learned potential PET-OMat, finite-difference Hessian to precondition DFT's relaxation, 2 runs (2 atoms): 1 s each on 4 vCPUs (AMD EPYC).", "VASP, optB86b-vdW relaxation in a fixed cell for the elastic constants, 2 runs (2 atoms, 500 k-points, 1 step): 20 to 22 s each on 16 vCPUs.", "Together these used 11 vCPU-minutes."]}}